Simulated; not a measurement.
{"property": "formation energy and charge levels of a defect in a 2D semiconductor or insulator", "host": "monolayer SnS₂ (1T)", "formula": "SnS2", "defect": "Ga on a site of Sn", "symbol": "Ga_Sn", "series": ["Atoms on a site of Sn, in monolayer SnS₂, with what is put in changing", "Monolayers with Ga on the site of a cation, with the host changing"], "method": "Plane-wave PAW DFT in our DFT code, on a free-standing monolayer that repeats only in its plane, with no symmetry and no vibrations. r²SCAN+rVV10 made 67 rough relaxations in a cell of 36 sites at one k-point, from different sites, remade bonds, random moves and net spins, and from the lowest neutral shapes among 120 relaxations in the learned potential PET-MAD and in another. r²SCAN+rVV10 relaxed the lowest few at each charge in the main cell of 108 sites at Γ, and HSE06, which has no dispersion here, relaxed the lowest few of those, and each charge's shape at the next. r²SCAN+rVV10 also tried HSE06's lowest. rev-vdW-DF2 relaxed only r²SCAN+rVV10's lowest, or failing that HSE06's. Each of these three functionals has its own lattice, which is held. Forces were brought under 0.025 eV/Å. The charges from −2 to +2 were tried. The screened hybrid is a single point on HSE06's structure. It is r²SCAN with a share of exact exchange that follows the sheet's calculated screening, from 13% at short range to 100% at long range. Spin–orbit coupling is only in the values that name it, which are single points with any moment along the normal. Each listed charge's lowest state in the main cell was tested by our DFT code's search for lower electronic states. A charged cell is corrected to a lone defect by our own form of the dielectric-slab correction (after Komsa and others, Phys. Rev. X 4, 031044), with r²SCAN+rVV10's static polarisabilities and the far atoms' potentials.", "lab_check_and_known_error": "This kind missed its lab check for levels, sites and ionisation energies, and passed it for the type of doping. The levels were measured by tunnelling in Mo and W dichalcogenides on substrates, while these sheets are free, and are themselves uncertain by 0.1 to 0.35 eV. With spin–orbit shifts added, HSE06's one-electron levels missed 21 measured depths by 0.30 eV on average (14% of the gap, against a mark of 10%), mostly by being shallower, and ordered 87% of clearly different pairs rightly. Its charge transition levels missed 12 by 0.29 eV (15%), the screened hybrid's by 0.27 (14%), and both ordered only 55% rightly. HSE06 had the measured type of doping in 24 of 26 cases, and the site, shape or spin in 10 of 14, some of them measured on thicker crystals, and two hosts' ionisation energies missed by 3% on average. Before doubtful measurements were set aside those were 25 of 29, 10 of 15 and, for three hosts, 6%. No formation energy was checked against a measurement. In r²SCAN+rVV10, and mostly in Mo and W dichalcogenides, a cell about twice as large moved formation energies and levels by 0.02 eV on average (under 1% of the mean energy or gap), though a shallow carrier's can move by 0.2. In that functional VASP repeated 49 formation energies to 0.02 eV on average (0.7% of their mean size), and 99 levels to under 0.01 eV (0.3% of the gap). In 59 cases from across this kind, a search with three times the starts found an HSE06 state that was over 0.1 eV lower (4% of a typical gap) at 10 of 195 charges, by up to 0.85 eV, though at none in a Mo or W dichalcogenide.", "definitions": "A defect counts as named while its guests stay near their sites and no other atom leaves its own by most of a bond. Other defects of the same atoms, such as swaps, weren't searched in full. Charge transition levels are thermodynamic, between the lowest shapes and spins found at each charge, and include the weakly screened energy of charging a sheet in vacuum. Of the band gaps, only the screened hybrid's and G₀W₀'s have that energy too, so a level just beyond another method's edge (a negative depth) can be inside a free sheet's gap. The screened hybrid's depths can be a few tenths of an eV too large, as its gap is mostly wider than G₀W₀'s and lacks spin–orbit coupling. A substrate or a dielectric would narrow the gap, and make donors and acceptors shallower. A carrier spreads over the cell if its mean weight on the outer half of the atoms is over 60% of that on all. A charge that is only such a carrier isn't counted, and a method that doesn't hold a charge has no value for its levels. A defect that is positive at mid-gap acts as a donor, and one that is negative as an acceptor, while a neutral one may still be a deep trap. There two charges are given where a level lies within 0.1 eV, and a neutral defect's spread carrier counts as given up. The screening length is 2π times the in-plane polarisability. One-electron levels are Kohn–Sham eigenvalues above that method's valence band, aligned by the far atoms with no charge correction. They're among the ten bands on either side of the last filled one, less those that spread over the cell. Without spin or spin–orbit coupling each holds two electrons. HSE06's solid reservoirs have r²SCAN+rVV10's cells, which are scaled to its own minimum unless they hold layers, chains or molecules. In a limit that is rich in one of the host's elements, the monolayer sets the other's, and no further compound is considered. A method in which the monolayer is unstable against its elements has no such limits. Heights count from the bent sheet, and nearest atoms are in Å from the defect's middle, with z along the normal. Moments are Hirshfeld's. A small v is a vacancy.", "notes": ["Ga_Sn(0) is counted, in r²SCAN+rVV10 and the runs that start from it, with another shape. There: One Ga lies 0.27 Å along the normal and 0.23 Å sideways from a site of Sn, with 5 S at 2.34, 2.44 (×2) and 2.48 (×2) Å. From it, that site's other neighbours are 1 S at 3.18 Å.", "Ga_Sn(0) ended with another shape in rev-vdW-DF2 than it started with.", "At the charge -2, r²SCAN+rVV10 didn't hold a further electron at the defect."], "host_values": {"lattice_constants_Å": {"HSE06": [3.66], "r²SCAN+rVV10": [3.655], "rev-vdW-DF2": [3.683]}, "bonds_in_HSE06_Å": {"Sn–S": [2.56]}, "band_gap_eV": {"HSE06": 2.52, "screened hybrid": 3.58, "r²SCAN+rVV10": 1.95, "rev-vdW-DF2": 1.48, "r²SCAN+rVV10 with spin–orbit coupling": 1.96, "G₀W₀ from r²SCAN, on HSE06's structure": 3.38}, "valence_band_from_the_vacuum_eV": {"HSE06": -7.44, "screened hybrid": -8.03, "r²SCAN+rVV10": -7.11, "rev-vdW-DF2": -6.95, "r²SCAN+rVV10 with spin–orbit coupling": -7.11}, "static_screening_length_in_r²SCAN+rVV10_Å": 46.2, "carriers_trapped_by_the_perfect_sheet": {"about": "In the same cells and methods, the sheet with no defect was searched for a pair of holes or of electrons that traps itself, from joined atoms and broken bonds, and in HSE06 for a single carrier, from a few distortions. A positive depth means that they are lower trapped than in the band, and a negative one that the state is metastable. No barrier to trapping was calculated, and none of this was checked against a measurement.", "states": [{"carriers": "two holes", "structure_in_HSE06": "Of the host's atoms, these have drawn together: S–S from 3.66 to 2.11 Å. Of the host's atoms, these have drawn apart: S–Sn from 2.56 to 3.73 Å and S–Sn from 2.56 to 3.74 Å. The sheet bends by 0.2 Å across the cell.", "transition": "(+2/0)", "above_the_valence_band_eV": {"HSE06": 0.08, "screened hybrid": 0.51, "r²SCAN+rVV10": -0.37}}]}, "formation_energy_eV_per_formula_unit": {"HSE06": -1.36, "r²SCAN+rVV10": -1.38, "rev-vdW-DF2": -1.11}}, "formation_energy_when_neutral_eV": {"caution": "Some of these results are doubtful; see the notes after them.", "from solid Ga (Cmce) and α-Sn": {"HSE06": 1.11, "r²SCAN+rVV10": 1.17, "rev-vdW-DF2": 1.0}, "on the two limits": "They are lower bounds, since a guest's own compounds with the host's elements may form first, which can raise them by several eV.", "Sn-rich, with Ga from solid Ga (Cmce)": {"HSE06": 1.11, "r²SCAN+rVV10": 1.17, "rev-vdW-DF2": 1.0}, "S-rich, with Ga from solid Ga (Cmce)": {"HSE06": -0.25, "r²SCAN+rVV10": -0.21, "rev-vdW-DF2": -0.11}, "notes_on_the_results": {"caution": ["At the charge 0, r²SCAN+rVV10 has another shape or spin than HSE06, and rev-vdW-DF2 starts from that."]}}, "charge_with_the_Fermi_level_at_mid_gap": {"HSE06": "-1", "screened hybrid": "-1", "r²SCAN+rVV10": "-1", "rev-vdW-DF2": "-1"}, "charges_stable_within_the_gap": {"HSE06": [1, -1], "screened hybrid": [1, -1]}, "charge_transition_levels": [{"transition": "(+2/+1)", "caution": "Some of these results are doubtful; see the notes after them.", "from_the_vacuum_eV": {"HSE06": -8.04, "screened hybrid": -8.08, "r²SCAN+rVV10": -8.02, "rev-vdW-DF2": -8.01, "r²SCAN+rVV10 with spin–orbit coupling": -8.02}, "above_the_valence_band_eV": {"HSE06": -0.59, "screened hybrid": -0.05, "r²SCAN+rVV10": -0.91, "rev-vdW-DF2": -1.07, "r²SCAN+rVV10 with spin–orbit coupling": -0.91}, "below_the_conduction_band_eV": {"HSE06": 3.12, "screened hybrid": 3.64, "r²SCAN+rVV10": 2.86, "rev-vdW-DF2": 2.55, "r²SCAN+rVV10 with spin–orbit coupling": 2.86}, "notes_on_the_results": {"caution": ["In HSE06 and the screened hybrid the perfect sheet's own level for trapped holes is deeper than this one or within 0.2 eV of it, so in this step the defect holds them little better, if at all. At the charge +2 the same atoms were 0.8 eV lower as another defect, in HSE06, which isn't counted."]}}, {"transition": "(+1/0)", "from_the_vacuum_eV": {"HSE06": -5.95, "screened hybrid": -6.17, "r²SCAN+rVV10": -6.26, "rev-vdW-DF2": -6.15, "r²SCAN+rVV10 with spin–orbit coupling": -6.26}, "above_the_valence_band_eV": {"HSE06": 1.49, "screened hybrid": 1.86, "r²SCAN+rVV10": 0.85, "rev-vdW-DF2": 0.8, "r²SCAN+rVV10 with spin–orbit coupling": 0.85}, "below_the_conduction_band_eV": {"HSE06": 1.03, "screened hybrid": 1.73, "r²SCAN+rVV10": 1.1, "rev-vdW-DF2": 0.69, "r²SCAN+rVV10 with spin–orbit coupling": 1.1}, "notes_on_the_results": {"caution": ["At the charge 0, r²SCAN+rVV10 has another shape or spin than HSE06, and rev-vdW-DF2 starts from that. In HSE06 the charge 0 is never the lowest (negative U)."]}}, {"transition": "(0/-1)", "from_the_vacuum_eV": {"HSE06": -6.66, "screened hybrid": -6.72, "r²SCAN+rVV10": -6.61, "rev-vdW-DF2": -6.5, "r²SCAN+rVV10 with spin–orbit coupling": -6.61}, "above_the_valence_band_eV": {"HSE06": 0.78, "screened hybrid": 1.3, "r²SCAN+rVV10": 0.5, "rev-vdW-DF2": 0.45, "r²SCAN+rVV10 with spin–orbit coupling": 0.5}, "below_the_conduction_band_eV": {"HSE06": 1.74, "screened hybrid": 2.28, "r²SCAN+rVV10": 1.45, "rev-vdW-DF2": 1.04, "r²SCAN+rVV10 with spin–orbit coupling": 1.46}, "notes_on_the_results": {"caution": ["At the charge 0, r²SCAN+rVV10 has another shape or spin than HSE06, and rev-vdW-DF2 starts from that. In HSE06 the charge 0 is never the lowest (negative U)."]}}, {"transition": "(+1/-1)", "from_the_vacuum_eV": {"HSE06": -6.31, "screened hybrid": -6.45, "r²SCAN+rVV10": -6.44, "rev-vdW-DF2": -6.32, "r²SCAN+rVV10 with spin–orbit coupling": -6.43}, "above_the_valence_band_eV": {"HSE06": 1.13, "screened hybrid": 1.58, "r²SCAN+rVV10": 0.68, "rev-vdW-DF2": 0.62, "r²SCAN+rVV10 with spin–orbit coupling": 0.68}, "below_the_conduction_band_eV": {"HSE06": 1.39, "screened hybrid": 2.0, "r²SCAN+rVV10": 1.28, "rev-vdW-DF2": 0.86, "r²SCAN+rVV10 with spin–orbit coupling": 1.28}}], "agreement_of_the_methods": "HSE06, r²SCAN+rVV10 and rev-vdW-DF2 agree on the sign of the formation energy from the elements, and span 0.17 eV, or 15% of the largest. HSE06, screened hybrid, r²SCAN+rVV10 and rev-vdW-DF2 agree on its charge at mid-gap. From the vacuum, the 4 functionals' (+2/+1) levels span 0.07 eV, or 3% of HSE06's gap. From the vacuum, the 4 functionals' (+1/0) levels span 0.31 eV, or 12% of HSE06's gap. From the vacuum, the 4 functionals' (0/-1) levels span 0.22 eV, or 9% of HSE06's gap. From the vacuum, the 4 functionals' (+1/-1) levels span 0.14 eV, or 6% of HSE06's gap.", "states": [{"charge": 2, "method": "HSE06", "net_spin_μB": 1, "structure": "One S lies 0.21 Å along the normal and 1.36 Å sideways from a site of Sn, with 1 S at 2.06 Å, 1 Ga at 2.27 Å and 1 Sn at 2.88 Å. From it, that site's other neighbours are 4 S at 2.75, 3.57, 3.62 and 3.68 Å. One Ga lies 0.77 Å along the normal and 0.80 Å sideways from a site of Sn, with 4 S at 2.24 (×2), 2.27 and 2.30 Å. A site of S is empty, and around it Sn–Sn is 4.13 Å, against 3.66 Å in the perfect sheet. Those two sites are 2.56 Å apart. The sheet bends by 0.4 Å across the cell.", "largest_moments_μB": ["S 0.57", "S 0.29"], "Bader_charges_e": ["S -0.42", "Ga +1.34"], "one_electron_levels_in_the_gap_eV": {"HSE06": ["2.34: up, empty, 66% on S, 34% on Sn", "1.77: down, empty, 90% on S, 9% on Sn"], "r²SCAN+rVV10 with spin–orbit coupling": ["1.05: empty", "1.76: empty", "1.80: empty"]}, "charge_correction_eV": 2.42, "nearest_atoms": ["S -0.45 0.15 -0.19", "Ga 1.49 -0.80 -0.89", "S -0.94 -1.21 1.29", "S 2.81 0.76 -1.77", "S 0.85 -2.72 -1.85", "S 2.56 -1.45 1.03", "S 0.85 1.79 1.60", "Sn -3.20 -0.49 0.39", "Sn -1.04 3.03 0.53", "Sn 4.58 -0.42 -0.20", "Sn 2.72 -3.68 -0.23", "S -2.88 1.68 1.69", "S -2.90 -2.32 -1.35", "S 0.63 3.75 -1.27", "S -2.79 3.74 -1.15", "S 4.53 -2.55 -1.65", "S -4.67 0.66 -1.23", "Sn 2.63 2.76 -0.04", "Sn -1.01 -3.62 -0.27"]}, {"charge": 1, "method": "HSE06", "net_spin_μB": 0, "structure": "One S lies 1.69 Å along the normal and 0.74 Å sideways from a site of Sn, with 1 S at 2.03 Å and 1 Ga at 2.27 Å. From it, that site's other neighbours are 4 S at 3.22, 3.56, 3.87 and 3.97 Å. One Ga lies 0.51 Å along the normal and 0.09 Å sideways from a site of Sn, with 4 S at 2.27 (×3) and 2.34 Å. A site of S is empty, and around it Sn–Sn is 4.14 Å, against 3.66 Å in the perfect sheet. Those two sites are 2.56 Å apart. The sheet bends by 0.2 Å across the cell.", "Bader_charges_e": ["S -0.37", "Ga +1.34"], "one_electron_levels_in_the_gap_eV": {"HSE06": ["0.68: filled, 92% on S, 8% on Sn"], "r²SCAN+rVV10 with spin–orbit coupling": ["0.72 (×2): filled"]}, "charge_correction_eV": 0.6, "nearest_atoms": ["S -0.64 -0.11 1.73", "Ga -0.58 0.54 -0.45", "S -2.55 -0.79 1.67", "S -2.39 1.66 -1.25", "S 1.20 1.67 -1.31", "S -0.65 -1.53 -1.54", "Sn 3.24 0.79 -0.19", "Sn 1.15 -2.78 -0.31", "S -0.54 3.11 1.73", "S 2.95 -1.41 -1.43", "S 4.78 -0.40 1.39", "S 2.93 -3.55 1.32", "S -0.56 -3.67 1.30", "S 3.09 2.68 1.47", "Sn -2.49 -2.66 -0.08", "Sn -4.25 0.63 0.12", "Sn -2.35 3.84 0.26", "Sn 1.17 3.89 0.21"], "next_states_found": [{"higher_by_eV": {"HSE06": 0.43}, "net_spin_μB": 0, "structure": "One Ga lies 0.84 Å along the normal and 0.68 Å sideways from a site of Sn, with 4 S at 2.22, 2.28 (×2) and 2.31 Å. From it, that site's other neighbours are 2 S at 3.07 and 3.77 Å. Of the host's atoms, these have drawn together: S–S from 3.59 to 2.10 Å. The sheet bends by 0.4 Å across the cell."}, {"higher_by_eV": {"HSE06": 1.29}, "net_spin_μB": 2, "structure": "One Ga lies 0.67 Å along the normal and 0.49 Å sideways from a site of Sn, with 4 S at 2.28 (×2), 2.30 and 2.32 Å. From it, that site's other neighbours are 2 S at 3.26 Å. Around a taken site of Sn, S–S has closed from 3.59 to 3.11 Å and S–S has closed from 3.59 to 3.12 Å. The sheet bends by 0.2 Å across the cell."}]}, {"charge": 0, "method": "HSE06", "net_spin_μB": 1, "structure": "One Ga lies 0.25 Å sideways from a site of Sn, with 6 S at 2.38 (×2), 2.51 (×2), 2.54 and 2.56 Å. Around a taken site of Sn, S–S has closed from 3.59 to 3.11 Å.", "largest_moments_μB": ["S 0.46", "S 0.45"], "Bader_charges_e": ["Ga +1.40"], "one_electron_levels_in_the_gap_eV": {"HSE06": ["1.24: down, empty, 94% on S"], "r²SCAN+rVV10 with spin–orbit coupling": ["0.10 (×2): filled", "0.43: empty"]}, "nearest_atoms": ["Ga 0.00 0.00 -0.01", "S 1.80 1.29 -1.25", "S 0.21 2.21 1.26", "S -1.70 -0.85 1.43", "S 0.11 -1.90 -1.43", "S 1.85 -0.85 1.46", "S -1.67 1.18 -1.46", "Sn -1.71 -2.96 0.00", "Sn 1.92 -2.94 0.03", "Sn -3.51 0.20 -0.03", "Sn 3.72 0.20 0.15", "Sn -1.69 3.33 -0.15", "Sn 2.02 3.50 0.00"], "next_states_found": [{"higher_by_eV": {"HSE06": 0.01}, "net_spin_μB": 1, "structure": "One Ga lies 0.28 Å along the normal and 0.26 Å sideways from a site of Sn, with 5 S at 2.32, 2.44 (×2) and 2.47 (×2) Å. From it, that site's other neighbours are 1 S at 3.28 Å."}, {"higher_by_eV": {"HSE06": 0.32}, "net_spin_μB": 1, "structure": "One S lies 1.62 Å along the normal and 0.71 Å sideways from a site of Sn, with 1 S at 2.03 Å and 1 Ga at 2.29 Å. From it, that site's other neighbours are 4 S at 3.21, 3.55, 3.85 and 3.94 Å. One Ga lies 0.61 Å along the normal and 0.15 Å sideways from a site of Sn, with 4 S at 2.29 Å. A site of S is empty, and around it Sn–Sn is 3.96 Å, against 3.66 Å in the perfect sheet. Those two sites are 2.56 Å apart."}]}, {"charge": -1, "method": "HSE06", "net_spin_μB": 0, "structure": "One Ga lies on a site of Sn, with 6 S at 2.50 Å.", "Bader_charges_e": ["Ga +1.42"], "one_electron_levels_in_the_gap_eV": {"HSE06": ["0.17 (×2): filled, 92% on S, 5% on Sn"], "r²SCAN+rVV10 with spin–orbit coupling": ["0.01 (×4): filled", "0.20 (×4): filled"]}, "charge_correction_eV": 0.61, "nearest_atoms": ["Ga 0.00 0.00 0.00", "S 1.78 -1.03 1.42", "S -1.78 1.03 -1.42", "S 0.00 2.06 1.42", "S -1.78 -1.03 1.43", "S 1.78 1.03 -1.43", "S 0.00 -2.06 -1.43", "Sn -1.79 3.11 0.00", "Sn -3.59 0.00 0.01", "Sn 1.80 -3.11 -0.01", "Sn 3.59 0.00 0.00", "Sn 1.80 3.11 0.00", "Sn -1.80 -3.11 0.00"]}], "lowest_neutral_shapes_of_the_search": [{"method": "r²SCAN+rVV10, roughly, in the small cell", "above_the_lowest_eV": 0.0, "net_spin_μB": 1, "structure": "One Ga lies 0.27 Å along the normal and 0.25 Å sideways from a site of Sn, with 5 S at 2.33, 2.43 (×2) and 2.48 (×2) Å. From it, that site's other neighbours are 1 S at 3.24 Å."}, {"method": "r²SCAN+rVV10, roughly, in the small cell", "above_the_lowest_eV": 0.01, "net_spin_μB": 1, "structure": "One Ga lies 0.21 Å sideways from a site of Sn, with 6 S at 2.40 (×2), 2.50 (×2), 2.53 and 2.56 Å."}, {"method": "r²SCAN+rVV10, roughly, in the small cell", "above_the_lowest_eV": 0.03, "net_spin_μB": 1, "structure": "One Ga lies 0.06 Å sideways from a site of Sn, with 6 S at 2.45, 2.49 (×2), 2.50 (×2) and 2.55 Å."}, {"method": "r²SCAN+rVV10, roughly, in the small cell", "above_the_lowest_eV": 0.64, "net_spin_μB": 1, "structure": "One S lies 1.53 Å along the normal and 0.70 Å sideways from a site of Sn, with 1 S at 2.04 Å and 1 Ga at 2.29 Å. From it, that site's other neighbours are 4 S at 3.17, 3.54, 3.85 and 3.88 Å. One Ga lies 0.70 Å along the normal and 0.15 Å sideways from a site of Sn, with 4 S at 2.28 (×3) and 2.29 Å. A site of S is empty, and around it Sn–Sn is 3.83 Å, against 3.66 Å in the perfect sheet. Those two sites are 2.57 Å apart."}], "run_times": ["r²SCAN+rVV10 single point in our DFT code (36 atoms): 12 s on 4 vCPUs (AMD EPYC).", "r²SCAN+rVV10 rough relaxations of the search, up to eight in turn, in our DFT code, 14 runs (36 atoms): 25 to 1,098 s each on 4 vCPUs (AMD EPYC, Intel Xeon).", "relaxations with a learned potential, and not DFT (36 atoms): 9 s on one shared H100.", "relaxations with the learned potential PET-MAD, and not DFT (36 atoms): 69 s on 16 vCPUs (Intel Xeon).", "r²SCAN+rVV10 single point in our DFT code, 6 runs (108 atoms): 27 to 84 s each on 16 vCPUs (AMD EPYC).", "r²SCAN+rVV10 relaxation in our DFT code, 10 runs (108 atoms): 70 to 218 s each on 16 vCPUs (AMD EPYC).", "HSE06 single point in our DFT code (108 atoms): 14 s on one H100.", "HSE06 relaxation in our DFT code, 13 runs (108 atoms): 10 to 35 s each on one H200.", "HSE06 search for a lower electronic state in our DFT code, 4 runs (108 atoms): 24 to 31 s each on one H200.", "r²SCAN+rVV10 search for a lower electronic state in our DFT code, 5 runs (108 atoms): 111 to 179 s each on 16 vCPUs (AMD EPYC).", "screened hybrid single point in our DFT code (108 atoms): 26 s on one H200.", "screened hybrid single point with a search for a lower electronic state in our DFT code, 4 runs (108 atoms): 36 to 75 s each on one H200.", "rev-vdW-DF2 single point in our DFT code (108 atoms): 23 s on 16 vCPUs (AMD EPYC).", "rev-vdW-DF2 relaxation with a search for a lower electronic state in our DFT code, 4 runs (108 atoms): 65 to 265 s each on 16 vCPUs (AMD EPYC, Intel Xeon).", "r²SCAN+rVV10 spin–orbit single point in our DFT code (108 atoms): 13 s on one H200.", "r²SCAN+rVV10 spin–orbit single point with a search for a lower electronic state in our DFT code, 4 runs (108 atoms): 11 to 23 s each on one H200.", "HSE06 search for a lower electronic state in our DFT code (108 atoms): 1,246 s on 16 vCPUs (Intel Xeon)."]}